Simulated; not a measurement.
{"formula": "RbKGa2F8", "space_group": "I-4", "property": "refractive index and optical absorption", "method": {"name": "r²SCAN by independent particles, moved to HSE06's gap, without excitons, local fields, phonons or spin–orbit coupling", "program": "dft", "known_error": "In our tests on 54 crystals with direct gaps over 1.2 eV, it missed the refractive index measured below the gap by 3% on average, while Abbe numbers were about a quarter too high, and absorption near the edge was often only half the measured."}, "notes": ["The onsets rest on HSE06's gap, which is too narrow in such halides, and leave out excitons, which lower a real edge and so take back part of that error. In our tests on five, that gap lay from 1.5 eV under the measured edge of absorption to 0.3 above it.", "The remaining notes are on the crystal's structure and ground state.", "The gap of a halide in r²SCAN is typically 25 to 35% too narrow, by our tests."], "structure": {"cell": {"a": 5.731, "c": 12.083}, "sites": [["Rb", "2a", 0, 0, 0], ["K", "2c", 0, 0.5, 0.25], ["Ga", "2b", 0, 0, 0.5], ["Ga", "2d", 0, 0.5, 0.75], ["F", "8g", 0.1377, 0.2181, 0.4173], ["F", "8g", 0.1559, 0.7093, 0.8302]], "relaxed_in": "r²SCAN", "starting_structure": "a calculated one from the Alexandria database"}, "values": {"refractive_index_at_long_wavelengths": 1.39, "electronic_permittivity": 1.94, "refractive_index_at_589_nm": 1.4, "birefringence_at_long_wavelengths": 0.004, "birefringence_at_589_nm": 0.004, "abbe_number": 96, "onset_of_direct_absorption_at_1_per_μm_eV": 8.22, "onset_above_band_gap_eV": 0.01, "onset_of_direct_absorption_at_10_per_μm_eV": 8.59, "direct_absorption_at_589_nm_per_μm": 0, "efficiency_of_an_ideal_solar_cell_0.5_μm_thick_by_direct_absorption_percent": 0.0}, "ground_state": {"method": "r²SCAN", "program": "dft", "energy_above_hull_meV_per_atom": 64, "magnetic_order": "none"}, "notes_on_the_results": {"notes": ["Every transition is moved up by 1.49 eV, which makes the least direct gap 8.20 eV, as in HSE06. That is also its band gap.", "The transition across r²SCAN's least direct gap, at Γ, is allowed: its Kane energy 2|p|²/m is 4.02 eV, as a mean over polarisations (3.4 across c and 5.3 along c). That is summed over the 3 transitions within about 0.03 eV of the lowest.", "The polarisations' onsets lie close together: their spread, from where one reaches 1 per μm to where all do, is 0.03 eV.", "Up to 15 eV, the mean ε₂, smoothed by 0.1 eV, has peaks of 1.0 at 9.7 eV, 0.95 at 10.4 eV and 1.3 at 13.8 eV."]}, "run_times": {"this_property": ["HSE06 single point with band energies (12 atoms, 32 k-points, bands at 2 k-points): 21 s on 16 vCPUs (Intel Xeon).", "r²SCAN single point with independent-particle optics (12 atoms, 75 k-points, 97 bands, k·p interpolation between the k-points): 60 s on 4 vCPUs (Intel Xeon).", "r²SCAN single point with independent-particle optics (12 atoms, 75 k-points, 1 k-point for the optics, 30 empty bands): 21 s on 4 vCPUs (Intel Xeon).", "Together these used 11 vCPU-minutes."]}}